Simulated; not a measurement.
{"formula": "Sc4Pd3Pt", "space_group": "R-3m", "property": "Bader charges", "method": {"name": "r²SCAN, with Bader's analysis of the density", "program": "our DFT code", "known_error": "In our tests on over 100 crystals, our DFT code's and VASP's mean charges of an element differed by 0.01 e in the median, and by about 0.3 e at most, in perchlorates, where our DFT code's match a calculation with all the electrons."}, "notes": ["Sites are numbered by element in the order of the structure's list, and are given only where an element's atoms differ by 0.05 e or more.", "A Bader charge is not an oxidation state: in a salt it's usually smaller, and in an alloy it also counts how the atoms share the space.", "Our own script averages the atoms' charges, and gives any maximum of the density on a bond between two like atoms of a non-metal or metalloid to those atoms.", "Electrons between the atoms, as in an electride, count as an atom's unless the density has a maximum there.", "The values leave out spin–orbit coupling."], "structure": {"cell": {"a": 4.652, "c": 22.8}, "sites": [["Sc", "6c", 0, 0, 0.1257], ["Sc", "6c", 0, 0, 0.3757], ["Pd", "3a", 0, 0, 0], ["Pd", "6c", 0, 0, 0.251], ["Pt", "3b", 0, 0, 0.5]], "relaxed_in": "r²SCAN", "starting_structure": "a calculated one from the Alexandria database"}, "values": {"mean_charges_e": {"Sc": 1.62, "Pd": -1.49, "Pt": -2.02}, "charges_of_unlike_sites_e": {"Pd1": -1.56, "Pd2": -1.46}, "mean_basin_volumes_Å3": {"Sc": 10.7, "Pd": 24.1, "Pt": 27.4}}, "ground_state": {"method": "r²SCAN", "program": "our DFT code", "energy_above_hull_meV_per_atom": 0, "magnetic_order": "none"}, "run_times": {"this_property": ["Our DFT code, r²SCAN single point with Bader charges (8 atoms, 784 k-points): 19 s on 4 vCPUs (AMD EPYC)."]}}